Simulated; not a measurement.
{"what": "the O 1s, Ga 2p and Si 2p XPS lines at a defect", "defect": "interstitial H", "place": "3.4 Å into the amorphous SiO₂ from interface 2, the N face, (000-1), of GaN under SiO₂", "stack": "SiO₂ on the polar faces of GaN", "series": ["XPS lines: interstitial H in a stack of SiO₂ on the polar faces of GaN, by its depth at interface 2, the N face, (000-1), of GaN under SiO₂"], "model": "The clean cell has 266 atoms and is 11.5 × 11.5 Å in the plane. It repeats 12 Å of GaN and 13 Å of amorphous SiO₂, with no vacuum. In the plane the GaN has r²SCAN's lattice constant (a = 3.184 Å). The film is one small, fully bonded network of about 2.3 g/cm³, which stands in for the glass. Interface 1 has 12 Ga–O bonds to the film. Interface 2 has seven N–Si and four N–Ga bonds to the film, with four Ga atoms in the film beside it. Both faces' bonding was chosen by counting electrons, to fill every bond and to offset the crystal's polarisation. The cell has one threefold Ga atom and three threefold O atoms. The cell is one of 48 networks that were annealed by switching bonds under a model of springs, with six H atoms on chosen sorts of site. The learned potential PET-MAD relaxed the lowest, and r²SCAN chose among eight for a low energy, a clean gap, a small field in the channel and a usual density. The cell was aged until 47 anneals and pushes with PET-MAD proposed nothing that r²SCAN put 0.01 eV lower. r²SCAN then relaxed its atoms and its period. A real interface has many local structures, and this is only one.", "method": "XPS binding energies by ΔSCF in VASP 6.6.1, with plane waves to 420 eV and PAW potentials, in the screened hybrid HSE06, the meta-GGA r²SCAN and the GGA PBEsol, each self-consistent. A binding energy is the total energy with one core electron taken from one atom, less the ground state's, with the atoms held. The valence electrons relax about the hole. The hole is spherical and has no spin, and the other core electrons are frozen, so there are no multiplets, spin–orbit splittings, satellites or widths. The structures were relaxed beforehand in our DFT code's HSE06. The runs have the one k-point (¼, ¼, ¼). The electron leaves the cell, and the hole's periodic images are removed by this study's own solution of Komsa and Pasquarello's model, with the layers' calculated optical permittivities. That leaves a lone hole at its nearest interface, with the thick layer on each side going on for ever, and with any layer of under 8.5 Å between them as it is. No layer has free carriers. The defect has the lowest form that a search found near its site, from starts that were built by rule or proposed by learned potentials. It's named as it was built, and its bonds show what it became. Only a few of the added and near atoms have a hole. Most near ones were picked for a bond to an added atom or for the largest change of their potential in our DFT code, so they aren't typical. Each charge has the spin that a search for lower electronic states found in our DFT code, and keeps it with the hole. Of the charges that stayed at the defect, those given are up to three that HSE06 has lowest as the Fermi level crosses the gap of GaN, with the one at its top, and the neutral one of a bare O vacancy. None under −4 was tried, and those over +4 only for some impurities and added protons. The defect's own images are removed by that model too, with static permittivities, and its cell is lined up with the clean stack at the far atoms. The PAW files are Ga_d, H, N, O and Si_GW. VASP's warning from BRMIX comes once, as a charged cell's run starts from neutral atoms' densities, and is harmless there. Where mixing didn't settle, a run went on by direct minimisation, and any error from FEXCP is that first try's.", "known_errors": "Against measurements, this study's HSE06 values (r²SCAN's at metals) were off on average by 0.32 eV (28.4%) in 55 shifts of atoms at interfaces or defects (with the right sign in 50 of the 51 of 0.3 eV or more), 0.33 eV (12.1%) in 16 shifts between layers (with the right sign in 16 of the 16 of 0.3 eV or more) and 0.42 eV (42% of a typical shift of 1 eV) in 38 lines counted from another element's or from a metal's Fermi level. Our marks are 25% with nine right signs in ten for each of the first two groups, and 0.5 eV for the third. By those, the first misses. Without GeO₂'s values, whose miss led us to change Ge's PAW file, the first group was 0.29 eV (26.6%) off, and the first misses. 49 more measured values have no calculated one. A measured peak's assignment to a bonding is itself often inferred, and some were measured on another shell, as Ga's and Ge's 3d. Of the shifts in the first two groups, O's 12 were 0.50 eV (32.1%) off; Ga's 6 were 0.39 eV (55%) off, too small; Si's 36 were 0.20 eV (10.8%) off. As a test of the frozen core, HSE06's shifts between gas molecules were set against all-electron ΔSCF in PySCF: O 1s was, on average over 15 shifts, 0.02 eV (1%) off; Ga 2p was, on average over 2 shifts, 0.08 eV (5%) too large; Si 2p was, on average over 5 shifts, 0.26 eV (12%) too large. In r²SCAN, a cell of twice the area moved six shifts in three clean stacks by up to 0.04 eV (4% of a shift of 1 eV), and a 4 × 4 mesh of k-points by up to 0.01. A shift between two layers includes this model's interface dipole. Its error can only be judged from the band offsets, which have the functional's own error too. In our DFT code's HSE06 its barrier for holes from GaN into amorphous SiO₂, at its (0001) face, is 1.16 eV (53%) under the median of 4 laboratories' measurements, which span 1.4 eV. In our DFT code's HSE06 its barrier for holes from GaN into amorphous SiO₂, at its (000-1) face, is 1.60 eV (60%) under the median of 2 laboratories' measurements, which span 1.1 eV. Over this study's defects the size checks average 0.02, 0.03 and 0.07 eV at charges 0, ±1 and ±2 (about 9, 3 and 6% of the initial-state changes), though far-reaching forms have none. At ±3 and ±4, where few have one, the correction for the defect's images averages 0.4 eV (25%). No higher charge has one, so those are the least sure. ", "notes": ["With the defect in charge −1, Ga157 lies 1.6 Å from its own site in the clean stack.", "The Fermi levels given are this cell's. With the changes of HSE06's energies in a cell of twice the area, another charge is the lowest over 1% of the gap, and charge −1 is never the lowest."], "conventions": "A shift is positive where the binding energy is higher, and counts from a layer's mean line in the clean stack: O 1s and Si 2p from that of the amorphous SiO₂ and Ga 2p from that of the GaN. A mean line is that of the layer's regular inner atoms, with their mean initial state and the mean screening of up to three of them. A shift's initial-state part is that of the core's Kohn–Sham level in the ground state, and its final-state part is the rest, which comes from how the hole is screened. Each binding energy is calculated as a difference from the same line in a gas, and put on an absolute scale by the measured O 1s at 539.9 eV in H₂O (as given in Huang, J. Chem. Theory Comput., 20, 7990, 2024) and Si 2p at 107.3 eV in SiH₄ (as given in Ozaki, arXiv:1607.05544, 2016). A shift uses no measured value. The valence edge of GaN is its bulk's, at the layer's middle in the clean stack, in each functional's own bands, and a crystal's includes spin–orbit coupling. Its distance from this cell's last filled level is our DFT code's, with r²SCAN's for PBEsol. A measurement from the Fermi level is higher by that level's height over the edge. An IAO charge is an atom's charge in our DFT code's intrinsic atomic orbitals, in HSE06, without the hole. Atoms keep their numbers in the clean stack. A depth counts from the plane that divides two layers, which an interface's own atoms can lie on either side of. Interface 1 is the Ga face, (0001), of GaN under SiO₂. Interface 2 is the N face, (000-1), of GaN under SiO₂. Added atoms follow the last. A change is an atom's binding energy with the defect, less its own in the clean stack. Places in Å count from the defect's centre, with z across the layers. In the model of the images the defect is three Gaussian charges of either sign, at that centre and 4 Å above and below it, which add up to its own and are fitted to the far atoms' levels. A size check is what a cell of twice the area, relaxed again, would add to a line's initial-state part, going by the potential at that atom in our DFT code's HSE06. The values don't include it.", "mean_lines_of_the_clean_stack": [{"line": "Ga 2p", "layer": "GaN", "inner_atoms": 45, "of_which_a_hole_counts_in_the_mean": 1, "shift_eV": "the zero", "Ga 2p binding energy from the valence edge of GaN, less that of gaseous GaCl₃ from the vacuum, eV": {"HSE06": -11.11, "r²SCAN": -10.52, "PBEsol": -10.16}, "standard_deviation_of_their_initial_state_shifts_in_PBEsol_eV": 0.11, "slope_of_the_layer's_initial_state_shifts_along_z_in_PBEsol_eV_per_nm": -0.02, "part of the line that is screening by the other layers, in the continuum model, eV": 0.05}, {"line": "Si 2p", "layer": "amorphous SiO₂", "inner_atoms": 19, "of_which_a_hole_counts_in_the_mean": 3, "shift_eV": "the zero", "Si 2p binding energy from the valence edge of GaN, eV": {"HSE06": 100.65, "r²SCAN": 101.21, "PBEsol": 101.28}, "standard_deviation_of_their_initial_state_shifts_in_PBEsol_eV": 0.14, "slope_of_the_layer's_initial_state_shifts_along_z_in_PBEsol_eV_per_nm": 0.08, "part of the line that is screening by the other layers, in the continuum model, eV": -0.13}, {"line": "O 1s", "layer": "amorphous SiO₂", "inner_atoms": 36, "of_which_a_hole_counts_in_the_mean": 3, "shift_eV": "the zero", "O 1s binding energy from the valence edge of GaN, eV": {"HSE06": 529.62, "r²SCAN": 530.25, "PBEsol": 530.56}, "standard_deviation_of_their_initial_state_shifts_in_PBEsol_eV": 0.16, "slope_of_the_layer's_initial_state_shifts_along_z_in_PBEsol_eV_per_nm": 0.08, "part of the line that is screening by the other layers, in the continuum model, eV": -0.13}], "the_same_atoms_in_the_clean_stack": [{"atom": "O158", "place": "2.8 Å into the amorphous SiO₂ from interface 2", "bonds_angstrom": {"Si186": 1.596, "Ga157": 1.792}, "bond_angles_degrees": [108], "iao_charge": -0.87, "O 1s shift, eV": {"HSE06": -1.6, "r²SCAN": -1.61, "PBEsol": -1.51}, "parts_of_PBEsol's_shift_eV": {"initial_state": -0.73, "final_state": -0.78}}, {"atom": "Ga157", "place": "1.4 Å into the amorphous SiO₂ from interface 2", "bonds_angstrom": {"O160": 1.783, "O158": 1.792, "O159": 1.82, "N12": 2.064}, "iao_charge": 1.11, "Ga 2p shift, eV": {"HSE06": -0.18, "r²SCAN": -0.19, "PBEsol": -0.17}, "parts_of_PBEsol's_shift_eV": {"initial_state": -0.94, "final_state": 0.77}}, {"atom": "Si186", "place": "2.4 Å into the amorphous SiO₂ from interface 2", "bonds_angstrom": {"O158": 1.596, "O244": 1.601, "O171": 1.623, "O213": 1.669}, "iao_charge": 1.78, "Si 2p shift, eV": {"HSE06": -0.96, "r²SCAN": -0.95, "PBEsol": -0.89}, "parts_of_PBEsol's_shift_eV": {"initial_state": -0.57, "final_state": -0.32}}], "with_the_defect": [{"charge": "+1", "net_spin_moment_mu_B": 0, "Fermi levels at which our DFT code's HSE06 has it lowest of the charges that stayed at the defect, in eV over the valence edge of GaN where that layer comes nearest, in a gap of 3.21 eV": [0.0, 3.18], "place": "3.4 Å into the amorphous SiO₂ from interface 2", "new_bonds_angstrom": {"O158–H267": 0.97}, "atoms_with_a_hole": [{"atom": "O158", "which": "bonded to the added H", "place": "2.9 Å into the amorphous SiO₂ from interface 2", "bonds_angstrom": {"H267": 0.97, "Si186": 1.692, "Ga157": 1.954}, "bond_angles_degrees": [103, 107, 119], "iao_charge": -0.73, "O 1s shift, eV": {"HSE06": 2.31, "r²SCAN": 2.25, "PBEsol": 2.16}, "parts_of_PBEsol's_shift_eV": {"initial_state": 2.45, "final_state": -0.29}, "change_eV": {"HSE06": 3.91, "r²SCAN": 3.86, "PBEsol": 3.67}, "parts_of_PBEsol's_change_eV": {"initial_state": 3.18, "final_state": 0.49}, "size_check_eV": -0.01}, {"atom": "Ga157", "which": "2.4 Å from the defect's centre", "place": "1.2 Å into the amorphous SiO₂ from interface 2", "bonds_angstrom": {"O160": 1.774, "O159": 1.816, "N12": 1.95, "O158": 1.954}, "iao_charge": 1.11, "Ga 2p shift, eV": {"HSE06": 1.26, "r²SCAN": 1.21, "PBEsol": 1.15}, "parts_of_PBEsol's_shift_eV": {"initial_state": 0.45, "final_state": 0.7}, "change_eV": {"HSE06": 1.44, "r²SCAN": 1.4, "PBEsol": 1.32}, "parts_of_PBEsol's_change_eV": {"initial_state": 1.39, "final_state": -0.07}, "size_check_eV": 0.0}, {"atom": "Si186", "which": "2.3 Å from the defect's centre", "place": "2.4 Å into the amorphous SiO₂ from interface 2", "bonds_angstrom": {"O244": 1.576, "O171": 1.594, "O213": 1.649, "O158": 1.692}, "iao_charge": 1.8, "Si 2p shift, eV": {"HSE06": 0.78, "r²SCAN": 0.74, "PBEsol": 0.73}, "parts_of_PBEsol's_shift_eV": {"initial_state": 1.04, "final_state": -0.31}, "change_eV": {"HSE06": 1.74, "r²SCAN": 1.7, "PBEsol": 1.62}, "parts_of_PBEsol's_change_eV": {"initial_state": 1.62, "final_state": 0.0}, "size_check_eV": 0.01}], "near_atoms_angstrom": {"H267": [0.0, 0.0, 0.0], "O158": [-0.81, -0.03, 0.53], "Si186": [-1.53, 1.42, 1.03], "Ga157": [-0.34, -0.89, 2.22], "O159": [1.38, -0.35, 2.04], "O231": [-0.01, 0.18, -2.49], "O217": [2.15, -0.49, -1.38], "O171": [-0.33, 2.16, 1.78], "O236": [-1.97, -1.47, -1.71], "O160": [-0.26, -2.58, 1.68], "O244": [-2.43, 2.01, -0.12], "Si190": [-1.54, -0.27, -2.74], "Si194": [1.58, 0.21, -2.74], "O213": [-2.55, 0.66, 2.08], "O234": [-2.43, 1.07, -2.52], "Si208": [2.51, -1.37, 2.51], "O249": [-2.71, -2.59, 0.72]}, "PBEsol's initial-state changes of the near atoms' lines, with no hole, eV": {"O158 1s": 3.18, "Si186 2p": 1.62, "Ga157 2p": 1.39, "O159 1s": 0.79, "O231 1s": 0.8, "O217 1s": 0.69, "O171 1s": 0.93, "O236 1s": 0.65, "O160 1s": 0.8, "O244 1s": 1.05, "Si190 2p": 0.63, "Si194 2p": 0.64, "O213 1s": 1.23, "O234 1s": 0.65, "Si208 2p": 0.58, "O249 1s": 0.56}}, {"charge": "−1", "net_spin_moment_mu_B": 0, "Fermi levels at which our DFT code's HSE06 has it lowest of the charges that stayed at the defect, in eV over the valence edge of GaN where that layer comes nearest, in a gap of 3.21 eV": [3.19, 3.21], "place": "4.0 Å into the amorphous SiO₂ from interface 2", "new_bonds_angstrom": {"Ga157–H267": 1.54}, "broken_bonds_angstrom": {"N12–Ga157": 4.05}, "atoms_with_a_hole": [{"atom": "O158", "which": "2.9 Å from the defect's centre", "place": "3.2 Å into the amorphous SiO₂ from interface 2", "bonds_angstrom": {"Si186": 1.583, "Ga157": 1.812}, "bond_angles_degrees": [133], "iao_charge": -0.9, "O 1s shift, eV": {"HSE06": -2.33, "r²SCAN": -2.29, "PBEsol": -2.18}, "parts_of_PBEsol's_shift_eV": {"initial_state": -1.56, "final_state": -0.62}, "change_eV": {"HSE06": -0.73, "r²SCAN": -0.68, "PBEsol": -0.67}, "parts_of_PBEsol's_change_eV": {"initial_state": -0.83, "final_state": 0.16}, "size_check_eV": -0.02}, {"atom": "Ga157", "which": "bonded to the added H", "place": "2.8 Å into the amorphous SiO₂ from interface 2", "bonds_angstrom": {"H267": 1.538, "O158": 1.812, "O159": 1.866, "O160": 1.868}, "iao_charge": 0.91, "Ga 2p shift, eV": {"HSE06": -1.36, "r²SCAN": -1.29, "PBEsol": -1.23}, "parts_of_PBEsol's_shift_eV": {"initial_state": -2.15, "final_state": 0.92}, "change_eV": {"HSE06": -1.17, "r²SCAN": -1.09, "PBEsol": -1.06}, "parts_of_PBEsol's_change_eV": {"initial_state": -1.21, "final_state": 0.15}, "size_check_eV": 0.0}, {"atom": "Si186", "which": "4.4 Å from the defect's centre", "place": "2.4 Å into the amorphous SiO₂ from interface 2", "bonds_angstrom": {"O158": 1.583, "O171": 1.624, "O244": 1.634, "O213": 1.661}, "iao_charge": 1.79, "Si 2p shift, eV": {"HSE06": -1.53, "r²SCAN": -1.51, "PBEsol": -1.42}, "parts_of_PBEsol's_shift_eV": {"initial_state": -1.13, "final_state": -0.29}, "change_eV": {"HSE06": -0.57, "r²SCAN": -0.55, "PBEsol": -0.53}, "parts_of_PBEsol's_change_eV": {"initial_state": -0.55, "final_state": 0.02}, "size_check_eV": -0.05}], "near_atoms_angstrom": {"H267": [0.0, 0.0, 0.0], "Ga157": [-0.4, 0.93, 1.16], "O217": [1.63, 1.84, -0.9], "O160": [-0.99, -0.19, 2.54], "O158": [-1.54, 2.28, 0.75], "O240": [2.91, -0.35, 0.25], "O236": [-2.6, 0.67, -1.25], "O159": [0.8, 1.81, 2.28], "Si187": [2.87, 0.81, -0.86], "O231": [-0.58, 2.33, -2.09], "O255": [1.76, -0.66, 2.61], "O257": [1.97, -2.66, -0.77], "Si194": [1.0, 2.48, -2.25], "Si206": [-0.9, -1.68, 2.96], "O221": [2.79, -0.1, -2.21], "O249": [-3.32, -0.39, 1.24], "Si190": [-2.15, 1.95, -2.16], "Si186": [-2.12, 3.5, 1.58]}, "PBEsol's initial-state changes of the near atoms' lines, with no hole, eV": {"Ga157 2p": -1.21, "O217 1s": -0.27, "O160 1s": -0.81, "O158 1s": -0.83, "O240 1s": -0.26, "O236 1s": -0.37, "O159 1s": -0.96, "Si187 2p": -0.24, "O231 1s": -0.34, "O255 1s": -0.55, "O257 1s": -0.3, "Si194 2p": -0.29, "Si206 2p": -0.55, "O221 1s": -0.26, "O249 1s": -0.42, "Si190 2p": -0.32}}], "agreement_of_the_functionals_on_the_changes": {"margin": 0.1, "all methods": {"on_each_atom's_sign": {"agree": 6, "disagree": 0}, "on_each_pair's_order": {"agree": 15, "disagree": 0}}, "r²SCAN against HSE06": {"on_each_atom's_sign": {"agree": 6, "disagree": 0}, "on_each_pair's_order": {"agree": 15, "disagree": 0}, "mean_difference": 0.00333, "mean_absolute_difference_as_percent_of_the_mean_size": 2.9, "mean_absolute_difference_in_changes_between_atoms_as_percent_of_their_mean_size": 2.8}, "PBEsol against HSE06": {"on_each_atom's_sign": {"agree": 6, "disagree": 0}, "on_each_pair's_order": {"agree": 15, "disagree": 0}, "mean_difference": -0.045, "mean_absolute_difference_as_percent_of_the_mean_size": 7.2, "mean_absolute_difference_in_changes_between_atoms_as_percent_of_their_mean_size": 7.0}}, "median minutes for one hole on 32 CPUs, with each functional starting from the last one's orbitals": {"PBEsol": 6.2, "r²SCAN": 6.3, "HSE06": 51.3}, "run_times": ["single points of the ground state in VASP, in PBEsol, then r²SCAN, then HSE06, 3 runs (266 to 267 atoms): 3,928 to 4,727 s each on 32 vCPUs (Intel Xeon).", "single points with a core hole in VASP, in PBEsol, then r²SCAN, then HSE06, 16 runs (266 to 267 atoms): 2,601 to 6,529 s each on 32 vCPUs (AMD EPYC, Intel Xeon)."]}